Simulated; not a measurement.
{"formula": "Bi2MnPdO6", "space_group": "R3", "property": "orbital make-up of the electronic states", "method": {"name": "r²SCAN+U (U = 1.7 eV on Mn), with Löwdin's projections of the states", "program": "our DFT code", "known_error": "In our tests on eleven compounds of Cr to Ni, VASP's U, which acts on other orbitals than our DFT code's, gave the d states 1 to 9 points more of the valence edge, in one made the lowest empty state another band's, and moved the d states' centre up by up to 0.4 eV and the anion's p down by up to 0.6 in the five where those were compared, while another choice of orbitals often changes a share by 10 to 60% of itself."}, "notes": ["Our DFT code projects the states on free atoms' orbitals, made orthogonal by Löwdin's method, and our own script averages over energy, so counts and shares are approximate.", "A shell's centre is the mean energy of the middle 80% of its filled states, over all its element's atoms, and its marks are the means around their 10% and 90% points. Its count includes its share of the bonds, so a formally empty shell has one too.", "What a shell has below the lowest energy that is counted, as in the 2s bands of N, O and F, is left out, so its count can be short.", "Energies are from the valence-band top, and states are counted down to −12 eV, or −17 for Bi 6s. A shell may have gaps between its marks, so its centre is a mean and needn't be a level. Weight in a distant band can pull a mark far out, and the centre too.", "The U lowers the filled states of the shell that it acts on and raises the empty ones, so these figures depend on its size.", "The shares of the highest filled and the lowest empty state are means over any states that are degenerate with them. Those within 0.3 eV can differ, since a flatter band nearby can outweigh that state.", "The rest of the states lies in shells that aren't named, such as most elements' outer s, or in no orbital, as between the atoms. Most metals' empty p shells aren't projected on, so their neighbours' counts and shares take in part of that weight.", "These states are calculated without spin–orbit coupling, which would split Bi 6p.", "The remaining notes are on the crystal's structure and ground state.", "In our tests on oxides, the gap in r²SCAN with a U missed measured ones by 0.5 eV on average, and was about as often too wide as too narrow.", "r²SCAN+U can choose the wrong magnetic order, or give one to a crystal that really has none."], "structure": {"cell": {"a": 5.662, "c": 13.944}, "sites": [["Bi", "3a", 0, 0, 0], ["Bi", "3a", 0, 0, 0.496], ["Mn", "3a", 0, 0, 0.2206], ["Pd", "3a", 0, 0, 0.7131], ["O", "9b", 0.0994, 0.3532, 0.7863], ["O", "9b", 0.1031, 0.7436, 0.2876]], "relaxed_in": "r²SCAN+U (U = 1.7 eV on Mn)", "starting_structure": "a calculated one from the Alexandria database"}, "values": {"filled_shells": {"Bi 6s": {"electrons_per_atom": 1.8, "centre_eV": -9.34, "lower_mark_eV": -10.8, "upper_mark_eV": -2.3}, "Bi 6p": {"electrons_per_atom": 1.3, "centre_eV": -4.39, "lower_mark_eV": -6.5, "upper_mark_eV": -1.7}, "Mn 3d": {"electrons_per_atom": 5.1, "centre_eV": -3.04, "lower_mark_eV": -5.7, "upper_mark_eV": -0.5}, "Pd 4d": {"electrons_per_atom": 8.0, "centre_eV": -4.02, "lower_mark_eV": -6.5, "upper_mark_eV": -1.2}, "O 2p": {"electrons_per_atom": 5.0, "centre_eV": -3.75, "lower_mark_eV": -6.4, "upper_mark_eV": -1.3}}, "shares_within_0.3_eV_of_the_valence_band_top_percent": {"O 2p": 45, "Mn 3d": 34, "Pd 4d": 13, "Bi 6s": 2, "Bi 6p": 1, "the rest": 5}, "shares_within_0.3_eV_of_the_conduction_band_bottom_percent": {"Pd 4d": 43, "O 2p": 36, "Bi 6p": 5, "Mn 3d": 4, "Bi 6s": 1, "the rest": 12}, "shares_of_the_highest_filled_state_percent": {"O 2p": 46, "Mn 3d": 39, "Pd 4d": 6, "Bi 6s": 2, "Bi 6p": 1, "the rest": 5}, "shares_of_the_lowest_empty_state_percent": {"Pd 4d": 38, "O 2p": 31, "Bi 6p": 10, "Mn 3d": 5, "the rest": 16}}, "ground_state": {"method": "r²SCAN+U", "program": "our DFT code", "energy_above_hull_meV_per_atom": 108, "magnetic_order": "antiferromagnetic"}, "run_times": {"this_property": ["Our DFT code, r²SCAN+U single point with density of states (20 atoms, 168 k-points, 864-point k-mesh for the density of states, spin-polarised): 6.6 min on 16 vCPUs (AMD EPYC)."]}}